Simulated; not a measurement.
{"formula": "Zr6IrAu", "space_group": "I4/mmm", "property": "orbital make-up of the electronic states", "method": {"name": "r²SCAN, with Löwdin's projections of the states", "program": "our DFT code", "known_error": "In our tests on 61 crystals, our DFT code and VASP agreed within 0.05 eV on a centre and 1 point on a share nine times in ten, but another choice of orbitals often changes a share by 10 to 60% of itself, and typically moves a centre by 0.1 eV, or by 0.3 for an early metal's d and 0.7 for a metal's p."}, "notes": ["Our DFT code projects the states on free atoms' orbitals, made orthogonal by Löwdin's method, and our own script averages over energy, so counts and shares are approximate.", "A shell's centre is the mean energy of the middle 80% of its filled states, over all its element's atoms, and its marks are the means around their 10% and 90% points. Its count includes its share of the bonds, so a formally empty shell has one too.", "Energies are from the Fermi level, and states are counted down to −12 eV, or −17 for Zr 4d. A shell may have gaps between its marks, so its centre is a mean and needn't be a level. Weight in a distant band can pull a mark far out, and the centre too.", "Densities of states are of both spins, and are converged to about 5%, except beside narrow peaks and in dips. Those at the Fermi level are averaged over about 0.1 eV, so beside a steep edge they take in its tail.", "The rest of the states lies in shells that aren't named, such as most elements' outer s, or in no orbital, as between the atoms. Most metals' empty p shells aren't projected on, so their neighbours' counts and shares take in part of that weight.", "These states are calculated without spin–orbit coupling, which would split Au 5d and Ir 5d."], "values": {"filled_shells": {"Zr 4d": {"electrons_per_atom": 3.1, "centre_eV": -1.63, "lower_mark_eV": -4.2, "upper_mark_eV": -0.4}, "Ir 5d": {"electrons_per_atom": 8.0, "centre_eV": -3.07, "lower_mark_eV": -4.1, "upper_mark_eV": -1.4}, "Au 5d": {"electrons_per_atom": 9.5, "centre_eV": -5.7, "lower_mark_eV": -6.0, "upper_mark_eV": -4.2}}, "states_at_the_fermi_level_per_eV_per_atom": 0.69, "mean_states_per_eV_per_atom_in_ranges_from_the_fermi_level": {"−1.5 to 0 eV": 1.08, "−0.3 to 0 eV": 0.75, "0 to 0.3 eV": 0.78, "0 to 1.5 eV": 1.04}, "shares_at_the_fermi_level_percent": {"Zr 4d": 77, "Ir 5d": 4, "Au 5d": 1, "the rest": 19}, "states_at_the_fermi_level_per_eV_per_atom_of_its_element": {"Zr 4d": 0.71, "Ir 5d": 0.2, "Au 5d": 0.044}}, "structure": {"cell": {"a": 4.736, "c": 14.866}, "sites": [["Zr", "4e", 0, 0, 0.2483], ["Zr", "8g", 0, 0.5, 0.1119], ["Ir", "2a", 0, 0, 0], ["Au", "2b", 0, 0, 0.5]], "relaxed_in": "r²SCAN", "starting_structure": "a calculated one from the Alexandria database"}, "ground_state": {"method": "r²SCAN", "program": "our DFT code", "energy_above_hull_meV_per_atom": 85, "magnetic_order": "none"}, "notes_on_the_results": {"notes": ["Within 1.5 eV of the Fermi level the density of states, per eV and atom and averaged over about 0.1 eV, is highest (1.53) at +1.25 eV. Within 1.5 eV of the Fermi level it is lowest (0.65) at −0.05 eV."]}, "run_times": {"this_property": ["Our DFT code, r²SCAN single point with density of states (8 atoms, 8×8×8 k-mesh, 15×15×15 k-mesh for the density of states): 19 s on 16 vCPUs (AMD EPYC)."]}}